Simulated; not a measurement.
{"formula": "As2O5", "space_group": "P2_12_12_1", "property": "the cohesive energy", "method": {"name": "diffusion Monte Carlo on cohesion, starting from the crystal as relaxed in r²SCAN", "program": "QMCPACK 4.4.0; Quantum ESPRESSO 7.5", "as_run": ["QMCPACK calculated the energy by diffusion Monte Carlo, with the nodes of LDA's orbitals, for the structure that r²SCAN relaxed, and moved no atom."], "by_quantity": ["cohesive energy: diffusion Monte Carlo"], "in_general": "Fixed-node diffusion Monte Carlo on LDA's orbitals with ccECP pseudopotentials, extrapolated from two supercells and two time steps, without vibrations or spin–orbit coupling. In our tests this set-up missed twelve simple crystals' measurements without zero-point energy (Goldzak et al., 2022) by 0.05 eV per atom on average and 0.12 at most. r²SCAN's average was 0.06. This set-up missed some compounds of Ti or later groups' metals by up to 0.8. Quantum ESPRESSO gives the crystal's orbitals and size corrections, and QMCPACK its energy. The free atoms are QMCPACK's on PySCF's orbitals, or PySCF's alone for H, Li, Be, Na and Mg. Our own scripts extrapolate the energies.", "caveats": ["The error is that of the walks' statistics and of the extrapolation from two supercells to an endless crystal, with an allowance for the fixed nodes and the pseudopotentials. That allowance, 0.06 eV per atom, mostly cancels between two forms of one formula. But a run scatters by about 0.02, or about its statistical error where that is larger, and such scatter doesn't cancel."]}, "notes": ["QMCPACK calculated the energy by diffusion Monte Carlo, with the nodes of LDA's orbitals, for the structure that r²SCAN relaxed, and moved no atom.", "The error is that of the walks' statistics and of the extrapolation from two supercells to an endless crystal, with an allowance for the fixed nodes and the pseudopotentials. That allowance, 0.06 eV per atom, mostly cancels between two forms of one formula. But a run scatters by about 0.02, or about its statistical error where that is larger, and such scatter doesn't cancel. The statistical error is a chosen aim, which longer walks would lower."], "values": {"cohesive_energy_by_diffusion_Monte_Carlo_in_eV_per_atom": 4.14, "correction_by_diffusion_Monte_Carlo_to_the_cohesive_energy_in_eV_per_atom": 0.08}, "structure": {"cell": {"a": 4.643, "b": 8.49, "c": 8.692}, "sites": [["As", "4a", 0.1156, 0.0326, 0.284], ["As", "4a", 0.1221, 0.6528, 0.902], ["O", "4a", 0.0492, 0.0049, 0.4748], ["O", "4a", 0.0965, 0.3161, 0.5408], ["O", "4a", 0.1392, 0.1088, 0.7538], ["O", "4a", 0.1755, 0.52, 0.3306], ["O", "4a", 0.2109, 0.2233, 0.2525]], "relaxed_in": "r²SCAN", "starting_structure": "a measured one from the Crystallography Open Database"}, "notes_on_the_results": {"notes": ["Cohesive energy by diffusion Monte Carlo: 4.14 ± 0.08 eV per atom, from free atoms with the same pseudopotentials, without zero-point motion.", "r²SCAN itself gives 4.06 eV per atom, so the correction by diffusion Monte Carlo is 0.08 ± 0.08.", "The walks were in supercells of 28 and 84 atoms at a time step of 0.025 Ha⁻¹, and in the smaller at 0.05 too. Their cohesive energies were first corrected in LDA, by −0.050 and +0.000 eV per atom for their k-points, and by −0.244 and −0.081 for their size, after Kwee, Zhang and Krakauer (2008). The extrapolation to an endless crystal then changes the larger's by +0.045, and that to no time step by −0.087. The walks' statistics alone give an error of 0.024."], "on_the_method": {"uncertainty_of_the_calculation": {"cohesive energy": "0.08 eV per atom"}}}, "run_times": {"this_calculation": ["Quantum ESPRESSO, LDA ground states without and with the KZK finite-size correction (28 atoms, 4×4×4 k-mesh, 420 Ry cutoff): 18 min on 32 vCPUs (AMD EPYC)."]}}